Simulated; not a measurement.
{"formula": "Sc4Mo2C3S3", "space_group": "C2/c", "property": "orbital make-up of the electronic states", "method": {"name": "r²SCAN, with Löwdin's projections of the states", "program": "our DFT code", "known_error": "In our tests on 61 crystals, our DFT code and VASP agreed within 0.05 eV on a centre and 1 point on a share nine times in ten, but another choice of orbitals often changes a share by 10 to 60% of itself, and typically moves a centre by 0.1 eV, or by 0.3 for an early metal's d and 0.7 for a metal's p."}, "notes": ["Our DFT code projects the states on free atoms' orbitals, made orthogonal by Löwdin's method, and our own script averages over energy, so counts and shares are approximate.", "A shell's centre is the mean energy of the middle 80% of its filled states, over all its element's atoms, and its marks are the means around their 10% and 90% points. Its count includes its share of the bonds, so a formally empty shell has one too.", "Energies are from the Fermi level, and states are counted down to −17 eV. A shell may have gaps between its marks, so its centre is a mean and needn't be a level. Weight in a distant band can pull a mark far out, and the centre too.", "Densities of states are of both spins, and are converged to about 5%, except beside narrow peaks and in dips. Those at the Fermi level are averaged over about 0.1 eV, so beside a steep edge they take in its tail.", "The rest of the states lies in shells that aren't named, such as most elements' outer s, or in no orbital, as between the atoms. Most metals' empty p shells aren't projected on, so their neighbours' counts and shares take in part of that weight.", "The d shell of Sc is wide enough to take in part of the neighbours' states, so its weight in the filled states and at the Fermi level can be too high."], "caution": "The crystal's structure or ground state is in some doubt; see the notes after the results.", "values": {"filled_shells": {"Sc 3d": {"electrons_per_atom": 1.8, "centre_eV": null, "lower_mark_eV": null, "upper_mark_eV": -0.9}, "Mo 4d": {"electrons_per_atom": 5.0, "centre_eV": -3.5, "lower_mark_eV": null, "upper_mark_eV": -0.8}, "C 2p": {"electrons_per_atom": 3.3, "centre_eV": -3.61, "lower_mark_eV": -5.2, "upper_mark_eV": -2.1}, "S 3p": {"electrons_per_atom": 4.7, "centre_eV": -4.73, "lower_mark_eV": -6.5, "upper_mark_eV": -2.6}}, "states_at_the_fermi_level_per_eV_per_atom": 0.082, "mean_states_per_eV_per_atom_in_ranges_from_the_fermi_level": {"−1.5 to 0 eV": 0.28, "−0.3 to 0 eV": 0.062, "0 to 0.3 eV": 0.17, "0 to 1.5 eV": 0.43}, "shares_at_the_fermi_level_percent": {"Sc 3d": 44, "Mo 4d": 36, "C 2p": 11, "S 3p": 4, "the rest": 5}, "states_at_the_fermi_level_per_eV_per_atom_of_its_element": {"Sc 3d": 0.11, "Mo 4d": 0.18, "C 2p": 0.037, "S 3p": 0.013}}, "structure": {"cell": {"a": 9.98, "b": 5.799, "c": 12.124, "beta": 105.55}, "sites": [["Sc", "8f", 0.119, 0.0737, 0.1062], ["Sc", "8f", 0.2102, 0.088, 0.3936], ["Mo", "8f", 0.0638, 0.4093, 0.9158], ["C", "4c", 0.25, 0.25, 0], ["C", "8f", 0.0796, 0.2608, 0.4999], ["S", "4e", 0, 0.8922, 0.25], ["S", "8f", 0.1585, 0.4255, 0.2511]], "relaxed_in": "r²SCAN", "starting_structure": "a calculated one from the Open Quantum Materials Database"}, "ground_state": {"method": "r²SCAN", "program": "our DFT code", "energy_above_hull_meV_per_atom": 70, "magnetic_order": "none"}, "notes_on_the_results": {"notes": ["Part of Sc 3d lies far down, among the s bands, which pull its lower mark down to −9.7 eV, and can pull its centre too, which comes out at −3.64 eV, so neither is given as a value.", "Part of Mo 4d lies far down, among the s bands, which pull its lower mark down to −8.1 eV, so that isn't given as a value.", "Within 1.5 eV of the Fermi level the density of states, per eV and atom and averaged over about 0.1 eV, is highest (0.68) at the upper end of that range. Within 1.5 eV of the Fermi level it is lowest (0.060) at −0.10 eV.", "The remaining notes are on the crystal's structure and ground state.", "The ground state's bands, in r²SCAN, touch or overlap only slightly, and that functional can close a real gap."]}, "run_times": {"this_property": ["Our DFT code, r²SCAN single point with density of states (24 atoms, 147 k-points, 1,014-point k-mesh for the density of states): 75 s on 16 vCPUs (AMD EPYC)."]}}